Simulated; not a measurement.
{"formula": "Y2Ru3Ge5", "space_group": "Ibam", "property": "plasma frequency and Fermi velocity", "method": {"name": "r²SCAN", "program": "The DFT code and BoltzTraP2 26.3.1", "known_error": "In our tests on 28 metals, its plasma frequencies missed the measured ones by 13% in the median and were mostly too high, most of all in the magnets Fe and FeSn, at 1.7 and 2.6 times the measured."}, "notes": ["BoltzTraP2 interpolated the bands from 13200 irreducible k-points. The sums over the Fermi surface are at 300 K, without spin–orbit coupling. The plasma frequency is Drude's, unscreened. All electrons are taken to have one mean free path λ, which isn't calculated. Correlations that make electrons heavier are left out."], "caution": "Some of these results are doubtful; see the notes after them.", "structure": {"cell": {"a": 9.82, "b": 12.41, "c": 5.753}, "sites": [["Y", "8j", 0.2311, 0.3613, 0], ["Ru", "4a", 0, 0, 0.25], ["Ru", "8j", 0.0923, 0.6469, 0], ["Ge", "4b", 0.5, 0, 0.25], ["Ge", "8g", 0, 0.208, 0.25], ["Ge", "8j", 0.1741, 0.0889, 0]], "relaxed_in": "r²SCAN", "starting_structure": "a calculated one from the Materials Project"}, "values": {"plasma_frequency_eV": 1.44, "rms_fermi_velocity_1e5_m_per_s": 3.37, "resistivity_times_mean_free_path_1e-16_ohm_m2": 87.1, "lowest_plasma_frequency_eV": 0.79, "highest_plasma_frequency_eV": 1.93, "resistivity_times_mean_free_path_along_best_axis_1e-16_ohm_m2": 53.0, "resistivity_times_mean_free_path_along_worst_axis_1e-16_ohm_m2": 216}, "ground_state": {"method": "r²SCAN", "program": "dft", "energy_above_hull_meV_per_atom": 0, "magnetic_order": "none"}, "notes_on_the_results": {"notes": ["The plasma frequency is 1.93 eV along c, 1.36 along a and 0.79 along b, with a root mean square of 1.44.", "The resistivity times λ is 53.0 × 10⁻¹⁶ Ω m² along c, 91.4 along a and 216 along b, with a harmonic mean of 87.1.", "In this method it has few carriers, whose number rests on a slight overlap of the bands, so these figures are only rough.", "The remaining notes are on the crystal's structure and ground state.", "Learned potentials relaxed some other structures of this formula and put them higher, and DFT didn't calculate them, so one may still be lower."]}, "run_times": {"this_property": ["r²SCAN single point with band energies, 33 runs (20 atoms, 144 k-points): from 13 s (bands at 51 k-points) to 1.9 min (bands at 943 k-points) on 16 vCPUs (AMD EPYC), summing to 44 min.", "BoltzTraP2, band interpolation and Boltzmann transport, 5 runs (20 atoms): from 3 s (8 bands, 51 irreducible k-points) to 19 s (8 bands, 1,926 irreducible k-points) on 4 vCPUs (Intel Xeon), summing to 34 s.", "BoltzTraP2, band interpolation and Boltzmann transport, 2 runs (20 atoms, 8 bands): 2.9 min (6,141 irreducible k-points) and 11 min (13,200 irreducible k-points) on 32 vCPUs.", "Together these used 19 vCPU-hours."]}}